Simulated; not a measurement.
{"formula": "BaSbO(BO3)", "space_group": "Pnma", "property": "point defect", "of": {"defect": "Sb on Ba's site"}, "method": {"name": "HSE06 supercell at one k-point, with the atoms held where r²SCAN left them after a search in PBEsol, and corrected for its size", "program": "VASP 6.6.1, with our DFT code for the band gap and the permittivities, and pydefect 0.10.1 for the correction"}, "notes": ["Charges from +3 to −3 were calculated, in a supercell of 56 atoms whose images lie 10.0 Å apart. There, at one mean-value k-point, away from Γ, VASP relaxed 27 defect structures with PBEsol, and then, with r²SCAN, the best at each charge that the defect held. A relaxation stops, often at its first step in the second functional, once it is predicted to gain under 4 meV more in the first or 8 meV in the second, and that gain is counted. One that runs out of steps may have up to 50 meV left. The size correction (after Kumagai and Oba) uses a static permittivity of 7 to over 200 by axis.", "Only the nearest neighbours are listed, so longer bonds may be left out.", "The remaining notes are on the crystal's structure and ground state.", "The gap in r²SCAN is typically 20 to 30% too narrow, by our tests."], "caution": "Some of these results are doubtful; see the notes after them.", "structure": {"cell": {"a": 8.662, "b": 5.076, "c": 9.824}, "sites": [["Ba", "4c", 0.0063, 0.25, 0.1883], ["Sb", "4c", 0.1964, 0.25, 0.5523], ["B", "4c", 0.298, 0.25, 0.9511], ["O", "4c", 0.3036, 0.25, 0.0908], ["O", "4c", 0.4132, 0.25, 0.5802], ["O", "8d", 0.2061, 0.5101, 0.3856]], "relaxed_in": "r²SCAN", "starting_structure": "a guess, made by putting other elements into another crystal's structure, and relaxing or resizing it with learned potentials"}, "values": {"host_band_gap_eV": 4.83, "stable_charges": [1, -3], "transition_levels": [{"charges": "+1/-3", "above_valence_band_eV": 3.02, "below_conduction_band_eV": 1.81}]}, "ground_state": {"method": "r²SCAN", "program": "our DFT code", "energy_above_hull_meV_per_atom": 0, "magnetic_order": "none"}, "notes_on_the_results": {"notes": ["VASP then ran HSE06 on five of the defect's structures and on the perfect cell, with the atoms held. Those are the states that were stable in r²SCAN or might become so, and the hybrid hasn't tested any other charge. The valence-band top is the perfect cell's highest level, moved by r²SCAN's step from its k-point to the true top, and the gap of 4.8 eV is HSE06's by our DFT code. These values leave out spin–orbit coupling, which narrows the ground state's gap by 0.02 eV.", "As the Fermi level rises through the gap, the defect's charge goes from +1 to −3. (+1/−3) lies 3.02 eV above the valence-band top and 1.81 eV below the conduction-band bottom. It takes more than one electron at once (negative U), and there the charge 0 lies 0.62 eV higher, −1 lies 0.46 eV higher and −2 lies 0.95 eV higher.", "Counting from the valence-band top, the study from r²SCAN's energies, in the same gap, has (+1/−3) at 2.99 eV.", "At a charge of +1, it has 5 O at 2.05 to 2.98 Å, where Ba had 9 O at 2.75 to 3.00 Å (of which 4 O are now 3.25 to 3.42 Å away), and lies 0.6 Å off the site. At a charge of −3, it has 1 O at 2.10 Å, where Ba had 9 O at 2.75 to 3.00 Å (of which 8 O are now 3.12 to 3.56 Å away), and 2 Sb atoms have moved 0.9 to 1.0 Å towards the defect's site.", "HSE06 often makes so wide a gap too narrow, by a few tenths of an eV or, in the widest, by over 2 eV, so levels may lie further from one edge or both than is given, and one just inside the true gap may be missed."], "on_the_method": {"known_error": "This sort of defect wasn't checked systematically, but donors' levels deeper than 0.1 eV were 0.3 eV from measured ones on average, and anion vacancies' 0.5 eV."}}, "run_times": {"this_property": ["Our DFT code, r²SCAN single point (28 atoms, 24 k-points): 21 s on 4 vCPUs (Intel Xeon).", "Our DFT code, HSE06 single point with band energies (28 atoms, 18 k-points, bands at 3 k-points): 99 s on 16 vCPUs (Intel Xeon).", "Our DFT code, r²SCAN single point with band energies (28 atoms, 54 k-points, bands at 4 k-points): 33 s on 4 vCPUs (Intel Xeon).", "Our DFT code, r²SCAN DFPT Γ-point phonons, permittivity and Born charges with their ground state (28 atoms, 24 k-points, further k-points of its own for the field's response): 96 s on 16 vCPUs (Intel Xeon).", "pydefect, finite-size charge corrections, 33 runs: 2 to 5 s each on 4 vCPUs, summing to 1.9 min.", "Its runs, timed or not, include those on the perfect crystal, and the semilocal search for the defect's structures."]}}